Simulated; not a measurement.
{"formula": "BaFe2O4", "space_group": "P6_322", "property": "electric field gradients and quadrupole couplings", "method": {"name": "r²SCAN+U (U = 2.5 eV on Fe)", "program": "dft", "known_error": "In our tests on 74 crystals, none a known magnet or with a U, 83 quadrupole couplings lay typically 10% from the measured ones, but small ones can be far off, and in four salts with nearly degenerate d orbitals Fe's Mössbauer splittings were mostly 1.6 to 3 times too large."}, "notes": ["The gradients are for atoms at rest. Vzz is the tensor's principal value of largest size. A coupling is the size of eQVzz/h, for the isotope's tabulated quadrupole moment Q (Stone, IAEA, INDC(NDS)-0833, 2021). A site's number counts its element's sites in the structure's order.", "The gradients are those of the magnetic state, whose order, uneven filling of the orbitals or slight distortion can give a site a gradient or an asymmetry that the structure's symmetry forbids. Where it makes a site's atoms differ, the largest is given. An NQR line leaves out the hyperfine field of that order, which would split it.", "The remaining notes are on the crystal's structure and ground state.", "In our tests on oxides, the gap in r²SCAN with a U missed measured ones by 0.5 eV on average, and was about as often too wide as too narrow.", "r²SCAN+U can choose the wrong magnetic order, or give one to a crystal that really has none."], "caution": "The crystal's structure or ground state is in some doubt; see the notes after the results.", "structure": {"cell": {"a": 5.399, "c": 9.04}, "sites": [["Ba", "2b", 0, 0, 0.25], ["Fe", "4f", "1/3", "2/3", 0.0469], ["O", "2c", "1/3", "2/3", 0.25], ["O", "6g", 0.328, 0, 0]], "relaxed_in": "r²SCAN+U (U = 2.5 eV on Fe)", "starting_structure": "a calculated one from the Materials Project"}, "values": {"sites": {"Ba": {"Vzz_1e21_V_per_m2": -16.9, "asymmetry": 0.0, "isotope": "137Ba", "quadrupole_coupling_size_MHz": 96.6, "highest_NQR_line_MHz": 48.3}, "Fe": {"Vzz_1e21_V_per_m2": 2.73, "asymmetry": 0.0}, "O1": {"Vzz_1e21_V_per_m2": 4.57, "asymmetry": 0.0, "Vzz_axis": "along c (towards a neighbouring Fe)", "isotope": "17O", "quadrupole_coupling_size_MHz": 2.83, "highest_NQR_line_MHz": 0.849}, "O2": {"Vzz_1e21_V_per_m2": 3.2, "asymmetry": 0.45, "Vzz_axis": "at 31° to its shortest bond (to Fe)", "isotope": "17O", "quadrupole_coupling_size_MHz": 1.98, "highest_NQR_line_MHz": 0.573}}}, "ground_state": {"method": "r²SCAN+U", "program": "dft", "energy_above_hull_meV_per_atom": 31, "magnetic_order": "antiferromagnetic"}, "notes_on_the_results": {"notes": ["By Löwdin's projections, O1's p orbital along the axis of Vzz holds 1.63 electrons, and the two across it 1.75 each on average; O2's p orbital along the axis of Vzz holds 1.67 electrons, and the two across it 1.74 each on average. These counts move charge from anions to cations, so they compare only between sites with like neighbours, and to about 0.03 electron. In our tests an imbalance of under 0.2 electron followed the gradient poorly.", "The remaining notes are on the crystal's structure and ground state.", "The crystal lies 31 meV per atom above another structure of this formula, one from the Materials Project in space group Cmc2_1."]}, "run_times": {"this_property": ["r²SCAN+U single point with electric field gradients (14 atoms, 196 k-points, spin-polarised): 58 s on 4 vCPUs (AMD EPYC).", "r²SCAN+U single point (14 atoms, 196 k-points, spin-polarised): 68 s on 4 vCPUs (AMD EPYC).", "Together these used 8.4 vCPU-minutes."]}}